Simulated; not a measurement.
{"formula": "ThCl4", "space_group": "I4_1/amd", "property": "large polarons", "method": {"name": "r²SCAN+rVV10, by Fröhlich's model and Feynman's solution of it, from the band masses, the Born charges and the vibrations at Γ, with the response to a field in r²SCAN", "program": "dft", "known_error": "In our tests on six simple semiconductors and halides, the electrons' coupling lay within 20% of the value that follows from measurements in five (listed by Devreese, arXiv:cond-mat/0004497) and was half of it in CuCl (whose measured phonon we took from memory), and holes, edges of d or f bands and compounds of Pb, Bi or Po weren't tested."}, "notes": ["Spin–orbit coupling is left out. Where an edge is made of the levels of Th, other than s levels, it can change that carrier's mass severalfold, and the other values change with the mass.", "Masses are in electron masses, at the polar phonons' energy from each band edge, and α is the Fröhlich coupling. The model leaves out short-range forces, which can trap a carrier whatever its α.", "Here k is in the reciprocal vectors of the cell that is given.", "The remaining notes are on the crystal's structure and ground state.", "A real form can lie above another if it is made at high pressure or temperature. DFT can also misrank two forms, as r²SCAN puts rutile above anatase, and hcp Co above bcc.", "The gap of a halide in r²SCAN+rVV10 is typically 25 to 35% too narrow, by our tests.", "With spin–orbit coupling a gap in r²SCAN+rVV10 is usually too narrow, so it needn't be nearer the real one than the gap without."], "caution": "Some of these results are doubtful; see the notes after them.", "structure": {"origin_choice": 2, "cell": {"a": 8.508, "c": 7.46}, "sites": [["Th", "4a", 0, 0.75, 0.125], ["Cl", "16h", 0, 0.0629, 0.2024]], "relaxed_in": "r²SCAN+rVV10", "starting_structure": "a measured one from the Crystallography Open Database"}, "values": {"electron_frohlich_coupling": null, "electron_polaron_binding_meV": null, "electron_polaron_mass_m_e": null, "hole_frohlich_coupling": 4.03, "hole_polaron_binding_meV": 126, "hole_polaron_mass_m_e": 3.2, "mean_longitudinal_polar_phonon_meV": 29}, "ground_state": {"method": "r²SCAN+rVV10", "program": "dft", "energy_above_hull_meV_per_atom": 14, "magnetic_order": "none"}, "notes_on_the_results": {"notes": ["ε∞ is 3.63 and ε₀ is 9.54, and 1/ε∞ − 1/ε₀, as a mean over directions, is 0.168. The longitudinal polar modes that screen most lie between 14 and 37 meV.", "Electrons, at the zone-boundary point k = (1, 0, 0): the conductivity mass is 13, and α uses ⟨√m⟩² = 9.5, over 2 bands. Summed over the polar modes, α is 11.32, and with a mean phonon of 29 meV the length √(ħ/2mω) is 3.7 Å. The polaron is bound by 480 meV, and its mass is 3900. With the band's anisotropy, the coupling adds to the polaron's mass, to first order, as α = 13.94 would in a round band. The bands' mixing, which is left out, would make the polaron heavier. By direction and band, the masses run from about 6.2 to 45 or more, so one mass stands for them only roughly. The polaron's binding and mass are unsure, since so strongly coupled a carrier may well trap itself and hop, which a large polaron's model doesn't describe. Many carriers would lie further from the edge than the band was followed, so the conductivity mass and the polaron's mass are rough. None of these numbers for the electrons counts as a value, since in some directions their band turns back short of the energy at which its mass is fitted, so that the fitted masses jump from one direction to the next, and since in r²SCAN+rVV10 another valley at a point near k = (0, 0, 0.52), or a flat stretch of the band, lies within 0.05 eV of their edge, and the model leaves that out.", "Holes, at Γ: the conductivity mass is 1.0, and α uses ⟨√m⟩² = 1.2. Summed over the polar modes, α is 4.03, and with a mean phonon of 29 meV the length √(ħ/2mω) is 10.5 Å. The polaron is bound by 126 meV, and its mass is 3.2. With the band's anisotropy, the coupling adds to the polaron's mass, to first order, as α = 4.96 would in a round band. By direction and band, the masses run from about 0.43 to 2.2 or more, so one mass stands for them only roughly. The band is no ellipsoid, and by a rough estimate its warping could change the polaron's mass by a tenth to a fifth.", "Each band within 0.12 eV of an edge is calculated out to 0.4 Å⁻¹ from it, and interpolated smoothly between the calculated directions. The conductivity mass is from the carriers' mean squared speed in those bands, by Boltzmann's weights. Their kT is set to two fifths of the phonons' energy, so that a parabolic band's current would be carried at that energy.", "For the coupling and the range of masses, a band is taken as a parabola in each direction, which understates α and the polaron's mass where it flattens further out. Where it doesn't reach the phonons' energy, the parabola is fitted where it comes nearest to that, and is rough. In the coupling, a split-off band counts by its Boltzmann factor at 300 K, or is left out if it's over 0.04 eV away and flat in some direction. A polaron's mass is the conductivity mass times the factor that Feynman's whole solution gives for the ellipsoid that best fits its band.", "The lowest vibration at Γ, at 12 cm⁻¹, is too near zero to tell whether the crystal would distort.", "The remaining notes are on the crystal's structure and ground state.", "The crystal lies 14 meV per atom above another structure of this formula, one from the Materials Project in space group I4_1/a."]}, "run_times": {"this_property": ["r²SCAN+rVV10 finite-difference Γ-point phonons with their ground state (10 atoms, 32 k-points): 26 s on 16 vCPUs (AMD EPYC).", "r²SCAN DFPT permittivity and Born charges with their ground state (10 atoms, 32 k-points, further k-points of its own for the field's response): 18 s on 4 vCPUs (AMD EPYC).", "r²SCAN+rVV10 single point with band energies, 4 runs (10 atoms, 32 k-points): from 8 s (bands at 3 k-points) to 16 s (bands at 49 k-points) on 4 vCPUs (AMD EPYC), summing to 49 s.", "Together these used 11 vCPU-minutes."]}}